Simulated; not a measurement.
{"material": "amorphous SiO₂/largely crystalline HfO₂ with an oxide layer of 75% Ca and 25% P", "family": "dipole layers between amorphous silica and largely crystalline hafnia", "design": {"dopant": "P", "codopant": "Ca", "share": 75}, "added_cations_1e14_per_cm2": {"Ca": 5.44, "P": 1.81}, "method": "Learned potentials made this structure. NEP89 quenched the two films, and PET-MAD relaxed them, and then, with every mass set to 25 u, melted the middle of the stack at 5000 K, held it at 3200 K for 4.5 ps, cooled it to 1400 K in 9 ps and then to 100 K, and relaxed it. r²SCAN at 500 eV (PAW, Γ point, dipole correction) then relaxed it for up to 12 steps, towards 0.12 eV/Å. Atoms tagged 0 stayed where the potentials put them, and those tagged 2 moved as one body. The undoped stacks' and crystalline oxides' values were calculated beforehand in the DFT code, with the same PAW files. A threshold shift is the vacuum step of a blank, which is the same stack with a layer of HfO₂, less this stack's. In trials with P alone, no chain of bonds joined the silica to the hafnia in 3 of 16 cells. The shift of such a cell is that of two separate faces with the oxide between them, and not of a bonded gate stack.", "check_against_measurements": "This method missed its check: for six elements, differences between mean shifts were 0.32 V off, where 0.25 was allowed and predicting no change gives 0.44. That supports a large change's direction, and not its size. The other quantities are unchecked. No measured shift was compared for Ca. No measured shift was compared for P.", "limits": "There is no silicon channel, gate metal or fixed charge, and the layer was put at the interface by hand. The potentials have no explicit long-range electrostatics. PET-MAD's energies favour large dipoles more than r²SCAN's do, so it probably exaggerates differences between layers. The slab's free faces can set its gap. The melt's height is fixed by an assumed volume for each oxide, which the added thickness mostly repeats.", "note": "This is one small glass. Its step scatters from glass to glass by 0.6 to 1.2 V, depending on the layer, so only the mean of many is a prediction. A state's shares are as the DFT code divides it among the atoms, and another division would give other shares.", "zero_of_the_shifts": "The blank only adds HfO₂ to HfO₂, which should shift nothing, yet its vacuum step lies 0.26 ± 0.05 V from that of the stack with no layer, for an unknown cause. So the zero of these shifts is unsure by about that much, and those from the blank were mostly more negative than the measured ones.", "threshold_shift_of_all_cells_V": {"mean": -0.69, "standard_error": 0.088, "cells": 128, "mean_from_the_stack_with_no_layer": -0.425}, "r2SCAN": {"vacuum_step_hafnia_less_silica_eV": -1.032, "slab_gap_eV": 3.871, "highest_filled_state_shares": {"O": 0.95, "Si": 0.02, "Hf": 0.03, "Ca": 0.0, "P": 0.0}, "lowest_empty_state_shares": {"O": 0.42, "Si": 0.0, "Hf": 0.58, "Ca": 0.0, "P": 0.0}, "threshold_shift_V": -1.354, "largest_force_left_eV_per_angstrom": 0.405, "dopants": {"Ca": {"effective_coordination_number": 4.98, "oxygen_bond_angstrom": 2.329, "share_of_its_oxygens_on_Si": 0.61, "share_of_its_oxygens_on_Hf": 0.7}, "P": {"effective_coordination_number": 3.96, "oxygen_bond_angstrom": 1.533, "share_of_its_oxygens_on_Si": 0.25, "share_of_its_oxygens_on_Hf": 0.62}}, "Si_O_Si_bridges": 39, "oxygens_on_one_Si": 18, "O_O_bonds": 0}, "structure_from_the_learned_potentials": {"cell_angstrom": [10.5, 10.5, 29.0], "elements": "O Si Si Si O O O Si O O O Si Si O Si O Si Si Si O Si O O Si O O O Si Si O O O O O Si O O Si O O Si O O O O Si O O Si O O O O Si O Si O O O Si Si O O Si O O O O O O O O Hf O O Hf O O O O Hf O O Hf Hf O Hf O O O Hf O Hf O O O O O Hf O Hf O O O Hf O O Hf O O Hf Hf O O Hf O O O O Hf Hf O O O O Hf O Hf O O Hf O O O Hf O O O Hf O Hf O O Hf O O O Ca O O Ca Ca P Ca O O O O P O Ca Ca O", "tags": "1110001111100100011011100101100111000101100000110010101100000111001000012121221112122112221111122121211122121111212222112211112222121122222211211111111111111111111", "positions_angstrom": [[4.267, 1.108, 16.932], [7.049, 4.378, 10.725], [6.478, 7.217, 9.162], [1.159, 3.825, 5.981], [6.919, 7.622, 5.997], [6.469, 1.469, 6.218], [10.234, 4.086, 9.875], [9.902, 4.16, 11.488], [9.623, 0.194, 13.032], [7.783, 0.935, 11.282], [4.048, 9.489, 11.35], [8.874, 3.632, 6.306], [10.361, 4.846, 8.482], [0.946, 4.576, 15.031], [3.841, 4.795, 5.785], [1.033, 4.197, 7.568], [7.846, 0.888, 6.895], [7.102, 1.328, 9.855], [4.754, 9.734, 9.896], [4.77, 3.497, 5.386], [7.8, 3.641, 15.942], [10.036, 0.765, 10.278], [8.131, 3.925, 17.475], [8.081, 8.376, 6.88], [1.217, 0.791, 8.218], [8.337, 4.651, 11.626], [1.856, 8.238, 7.398], [0.88, 5.91, 15.962], [0.621, 10.424, 9.472], [8.982, 2.022, 6.6], [10.392, 9.069, 8.85], [6.83, 5.862, 10.009], [5.626, 8.345, 9.953], [0.885, 2.714, 17.089], [2.26, 1.358, 7.115], [3.602, 4.779, 7.384], [3.718, 9.927, 8.608], [9.374, 1.092, 11.732], [2.317, 4.683, 5.192], [7.167, 2.985, 9.861], [5.205, 10.378, 16.439], [7.567, 8.204, 8.44], [1.594, 2.268, 5.966], [10.159, 4.002, 5.355], [4.715, 6.122, 5.463], [6.066, 3.047, 6.269], [5.81, 4.054, 11.763], [5.622, 0.616, 9.914], [0.318, 7.854, 7.874], [0.245, 6.421, 8.648], [1.714, 10.122, 10.651], [8.157, 9.908, 6.339], [6.021, 0.14, 15.066], [4.162, 3.597, 8.326], [9.812, 2.625, 12.058], [4.173, 4.051, 11.49], [7.372, 3.883, 5.744], [3.384, 2.216, 7.927], [7.768, 0.681, 8.481], [3.17, 9.232, 7.232], [5.41, 7.195, 6.473], [4.018, 4.037, 9.872], [8.88, 2.593, 15.287], [2.565, 9.755, 11.986], [5.585, 6.609, 7.988], [2.811, 0.039, 6.338], [3.055, 0.465, 13.066], [9.612, 7.793, 6.753], [8.996, 4.578, 7.629], [4.389, 8.449, 6.541], [5.712, 3.369, 7.841], [3.724, 5.216, 12.466], [4.224, 0.102, 23.379], [6.304, 3.041, 15.78], [5.697, 0.103, 21.994], [8.066, 6.903, 15.577], [2.932, 8.86, 23.751], [8.217, 7.101, 21.8], [6.774, 8.931, 20.206], [7.809, 4.97, 15.002], [2.667, 0.287, 19.541], [8.22, 3.602, 21.801], [1.231, 9.296, 20.118], [4.224, 3.603, 23.382], [6.809, 5.355, 22.286], [5.902, 6.899, 15.206], [4.59, 3.106, 16.909], [5.692, 7.104, 21.992], [0.125, 1.852, 23.802], [0.125, 8.854, 23.804], [5.835, 0.116, 19.55], [4.585, 5.4, 20.374], [0.945, 3.786, 18.809], [7.345, 5.381, 20.074], [1.463, 5.251, 20.155], [2.971, 0.104, 21.793], [5.372, 8.851, 23.807], [8.116, 8.608, 14.572], [9.476, 3.602, 23.382], [9.288, 8.333, 19.689], [1.558, 5.357, 22.28], [4.319, 1.457, 19.912], [0.104, 0.404, 15.808], [4.161, 9.353, 19.693], [1.562, 1.854, 22.279], [0.44, 7.106, 21.989], [9.697, 3.219, 19.482], [6.812, 1.853, 22.287], [5.674, 3.4, 18.582], [1.554, 1.843, 20.153], [0.399, 2.685, 15.283], [4.141, 3.566, 19.967], [5.696, 3.604, 21.995], [8.23, 7.084, 17.497], [1.561, 8.855, 22.277], [0.446, 0.104, 21.988], [0.123, 5.354, 23.804], [5.37, 5.354, 23.808], [4.313, 4.962, 16.195], [7.79, 3.521, 19.401], [9.474, 7.103, 23.382], [8.222, 0.097, 21.801], [10.157, 6.782, 15.268], [1.83, 0.146, 17.709], [3.058, 3.54, 18.356], [9.803, 10.088, 20.112], [2.969, 3.605, 21.798], [9.479, 0.1, 23.381], [8.183, 5.355, 23.755], [8.185, 1.855, 23.756], [4.17, 6.943, 16.612], [2.929, 5.359, 23.751], [7.065, 1.689, 20.148], [6.296, 10.259, 17.685], [6.81, 8.853, 22.285], [2.965, 7.112, 21.796], [0.444, 3.605, 21.989], [2.933, 1.856, 23.75], [4.221, 7.105, 23.38], [5.373, 1.853, 23.808], [4.17, 7.232, 19.811], [2.989, 7.084, 18.309], [8.183, 8.852, 23.758], [7.509, 7.222, 19.282], [3.447, 2.623, 11.94], [2.281, 6.746, 15.637], [1.61, 2.271, 13.705], [8.196, 0.418, 14.888], [0.63, 5.47, 17.51], [9.898, 0.27, 18.257], [5.51, 4.73, 14.229], [0.75, 7.205, 18.938], [0.442, 10.247, 17.186], [5.741, 8.765, 14.016], [5.607, 7.13, 18.402], [4.418, 8.956, 16.169], [1.916, 8.597, 12.872], [0.389, 5.134, 12.194], [3.063, 2.011, 13.347], [4.021, 2.545, 14.375], [0.086, 8.931, 14.341], [1.893, 6.169, 13.224], [0.34, 8.755, 17.018]]}, "structure_after_r2SCAN": {"cell_angstrom": [10.5, 10.5, 29.0], "elements": "O Si Si Si O O O Si O O O Si Si O Si O Si Si Si O Si O O Si O O O Si Si O O O O O Si O O Si O O Si O O O O Si O O Si O O O O Si O Si O O O Si Si O O Si O O O O O O O O Hf O O Hf O O O O Hf O O Hf Hf O Hf O O O Hf O Hf O O O O O Hf O Hf O O O Hf O O Hf O O Hf Hf O O Hf O O O O Hf Hf O O O O Hf O Hf O O Hf O O O Hf O O O Hf O Hf O O Hf O O O Ca O O Ca Ca P Ca O O O O P O Ca Ca O", "tags": "1110001111100100011011100101100111000101100000110010101100000111001000012121221112122112221111122121211122121111212222112211112222121122222211211111111111111111111", "positions_angstrom": [[4.494, 1.337, 17.076], [7.059, 4.434, 10.688], [6.452, 7.258, 9.16], [1.159, 3.825, 5.981], [6.919, 7.622, 5.997], [6.469, 1.469, 6.218], [10.224, 3.997, 9.809], [9.89, 4.176, 11.397], [9.661, 0.226, 12.892], [7.753, 0.955, 11.239], [4.081, 9.661, 11.362], [8.874, 3.632, 6.306], [10.361, 4.846, 8.482], [0.846, 4.932, 14.698], [3.841, 4.795, 5.785], [1.033, 4.197, 7.568], [7.846, 0.888, 6.895], [7.092, 1.378, 9.819], [4.759, 9.804, 9.874], [4.77, 3.497, 5.386], [7.616, 4.016, 15.504], [10.009, 0.841, 10.193], [7.938, 4.375, 17.02], [8.081, 8.376, 6.88], [1.217, 0.791, 8.218], [8.368, 4.751, 11.527], [1.856, 8.238, 7.398], [0.713, 6.268, 15.618], [0.588, 10.449, 9.442], [8.982, 2.022, 6.6], [10.392, 9.069, 8.85], [6.791, 5.924, 10.018], [5.602, 8.401, 9.947], [0.595, 3.124, 16.685], [2.26, 1.358, 7.115], [3.602, 4.779, 7.384], [3.718, 9.927, 8.608], [9.347, 1.136, 11.646], [2.317, 4.683, 5.192], [7.175, 3.03, 9.838], [5.253, 10.666, 16.162], [7.567, 8.204, 8.44], [1.594, 2.268, 5.966], [10.159, 4.002, 5.355], [4.715, 6.122, 5.463], [6.066, 3.047, 6.269], [5.834, 4.128, 11.733], [5.603, 0.691, 9.857], [0.318, 7.854, 7.874], [0.245, 6.421, 8.648], [1.716, 10.212, 10.593], [8.157, 9.908, 6.339], [5.899, 0.572, 14.742], [4.162, 3.597, 8.326], [9.715, 2.676, 12.028], [4.208, 4.052, 11.472], [7.372, 3.883, 5.744], [3.384, 2.216, 7.927], [7.768, 0.681, 8.481], [3.17, 9.232, 7.232], [5.41, 7.195, 6.473], [4.0, 3.983, 9.872], [8.671, 2.926, 14.893], [2.551, 9.854, 11.921], [5.585, 6.609, 7.988], [2.811, 0.039, 6.338], [2.867, 0.534, 13.08], [9.612, 7.793, 6.753], [8.996, 4.578, 7.629], [4.389, 8.449, 6.541], [5.712, 3.369, 7.841], [3.685, 5.283, 12.314], [3.988, 0.613, 22.893], [6.096, 3.463, 15.362], [5.461, 0.614, 21.508], [7.905, 7.269, 15.229], [2.696, 9.371, 23.266], [7.981, 7.612, 21.314], [6.484, 9.427, 19.74], [7.666, 5.348, 14.564], [2.542, 0.816, 19.101], [7.984, 4.113, 21.315], [1.042, 9.831, 19.632], [3.988, 4.114, 22.896], [6.573, 5.866, 21.8], [5.732, 7.292, 14.856], [4.376, 3.473, 16.494], [5.456, 7.615, 21.506], [-0.111, 2.363, 23.316], [-0.111, 9.365, 23.319], [5.63, 0.652, 18.964], [4.38, 5.91, 19.953], [0.707, 4.177, 18.419], [7.151, 5.903, 19.601], [1.238, 5.707, 19.694], [2.735, 0.615, 21.308], [5.136, 9.362, 23.321], [7.888, 8.951, 14.258], [9.24, 4.113, 22.896], [9.069, 8.938, 19.264], [1.322, 5.868, 21.794], [4.137, 2.005, 19.608], [0.058, 0.836, 15.352], [3.978, 9.869, 19.226], [1.326, 2.366, 21.793], [0.204, 7.617, 21.503], [9.45, 3.585, 19.041], [6.576, 2.364, 21.801], [5.465, 3.909, 18.15], [1.295, 2.319, 19.675], [0.19, 3.056, 14.873], [3.929, 4.077, 19.515], [5.46, 4.115, 21.509], [8.132, 7.506, 17.131], [1.325, 9.366, 21.792], [0.21, 0.615, 21.503], [-0.113, 5.865, 23.319], [5.134, 5.865, 23.322], [4.131, 5.341, 15.827], [7.562, 4.024, 18.944], [9.238, 7.614, 22.896], [7.986, 0.608, 21.316], [9.982, 7.11, 14.916], [1.765, 0.659, 17.227], [2.838, 3.879, 17.9], [9.63, 10.684, 19.628], [2.733, 4.116, 21.312], [9.243, 0.612, 22.895], [7.947, 5.866, 23.27], [7.949, 2.366, 23.271], [4.016, 7.35, 16.268], [2.693, 5.87, 23.265], [6.872, 2.166, 19.633], [6.476, 10.421, 17.246], [6.574, 9.364, 21.799], [2.729, 7.624, 21.31], [0.208, 4.116, 21.504], [2.697, 2.367, 23.265], [3.985, 7.616, 22.894], [5.137, 2.364, 23.322], [3.998, 7.751, 19.397], [2.793, 7.549, 17.926], [7.947, 9.364, 23.272], [7.321, 7.766, 18.854], [3.646, 2.617, 12.07], [2.088, 7.14, 15.306], [1.499, 2.53, 13.365], [8.128, 0.645, 14.75], [0.414, 5.875, 17.151], [9.789, 0.765, 17.741], [5.44, 5.249, 13.953], [0.533, 7.682, 18.53], [0.378, 10.736, 16.748], [5.629, 9.186, 13.658], [5.405, 7.57, 17.952], [4.321, 9.363, 15.822], [1.938, 8.641, 12.721], [0.428, 5.141, 12.014], [2.93, 2.077, 13.35], [3.642, 2.488, 14.603], [0.188, 9.163, 14.183], [1.86, 6.316, 12.977], [0.274, 9.234, 16.604]]}, "run_times": ["melt and quench of 2 cells with the learned potential PET-MAD, 64 runs (163 atoms): 2,156 to 5,299 s each on 4 vCPUs (AMD EPYC, Intel Xeon).", "r²SCAN relaxation, 128 runs (163 atoms): 114 to 1,486 s each on 16 vCPUs (AMD EPYC, Intel Xeon).", "HSE06 single point, 4 runs (163 atoms): 415 to 686 s each on 16 vCPUs (AMD EPYC, Intel Xeon)."]}